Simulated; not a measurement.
{"formula": "BaCuSF", "space_group": "P4/nmm", "property": "point defect", "of": {"defect": "S vacancy"}, "method": {"name": "HSE06 supercell at one k-point, with the atoms held where r²SCAN left them after a search in PBEsol, and corrected for its size", "program": "VASP 6.6.1, with our DFT code for the band gap and the permittivities, and pydefect 0.10.1 for the correction", "known_error": "Seven anion vacancies' levels were 0.5 eV from measured ones on average."}, "notes": ["Charges from +2 to 0 were calculated, in a supercell of 64 atoms whose images lie 11.6 Å apart. There, at one mean-value k-point, away from Γ, VASP relaxed six defect structures with PBEsol, and then, with r²SCAN, the best at each charge that the defect held. A relaxation stops, often at its first step in the second functional, once it is predicted to gain under 4 meV more in the first or 8 meV in the second, and that gain is counted. One that runs out of steps may have up to 50 meV left. The size correction (after Kumagai and Oba) uses a static permittivity of 12.2 to 14.0 by axis.", "The remaining notes are on the crystal's structure and ground state.", "r²SCAN puts Cu's and Ag's filled d levels too high, so such a compound's gap is typically 0.6 to 1.1 eV too narrow, and can close."], "caution": "Some of these results are doubtful; see the notes after them.", "values": {"host_band_gap_eV": 2.76, "stable_charges": [2, 0], "further_charges_may_be_stable": true, "transition_levels": [{"charges": "+2/0", "above_valence_band_eV": 0.76, "below_conduction_band_eV": 2.0}]}, "structure": {"origin_choice": 2, "cell": {"a": 4.092, "c": 9.071}, "sites": [["Ba", "2c", 0.25, 0.25, 0.3209], ["Cu", "2a", 0.75, 0.25, 0], ["S", "2c", 0.25, 0.25, 0.8568], ["F", "2b", 0.75, 0.25, 0.5]], "relaxed_in": "r²SCAN", "starting_structure": "a calculated one from the Materials Project"}, "ground_state": {"method": "r²SCAN", "program": "our DFT code", "energy_above_hull_meV_per_atom": 0, "magnetic_order": "none"}, "notes_on_the_results": {"notes": ["VASP then ran HSE06 on three of the defect's structures and on the perfect cell, with the atoms held. Those are the states that were stable in r²SCAN or might become so, and the hybrid hasn't tested any other charge. The valence-band top is the perfect cell's highest level, moved by r²SCAN's step from its k-point to the true top, and the gap of 2.8 eV is HSE06's by our DFT code.", "As the Fermi level rises through the gap, the defect's charge goes from +2 to 0. (+2/0) lies 0.76 eV above the valence-band top and 2.00 eV below the conduction-band bottom. It takes more than one electron at once (negative U), and there the charge +1 lies 0.17 eV higher. No negative state was found to be stable in the gap.", "Counting from the valence-band top, the study from r²SCAN's energies, in the same gap, has (+2/0) at 0.78 eV.", "At a charge of +2, its 4 nearest Cu (at first 2.42 Å away) move about 0.5 Å outwards. At a charge of 0, its 4 nearest Cu (at first 2.42 Å away) move about 0.3 Å inwards.", "No run was made at a negative charge, since the search stops where PBEsol shows no level of the defect's own for more electrons, so such a state isn't ruled out.", "HSE06 often makes so wide a gap too narrow, by a few tenths of an eV or, in the widest, by over 2 eV, so levels may lie further from one edge or both than is given, and one just inside the true gap may be missed."]}, "run_times": {"this_property": ["Our DFT code, r²SCAN single point (8 atoms, 64 k-points): 16 s on 4 vCPUs (AMD EPYC 7R43).", "Our DFT code, HSE06 single point (8 atoms, 64 k-points): 10 s on 16 vCPUs (AMD EPYC).", "Our DFT code, r²SCAN single point with band energies (8 atoms, 128 k-points, bands at 4 k-points): 4 s on 4 vCPUs (AMD EPYC 9R45).", "Our DFT code, r²SCAN DFPT Γ-point phonons, permittivity and Born charges with their ground state (8 atoms, 100 k-points, further k-points of its own for the field's response): 63 s on 4 vCPUs (Intel Xeon 6975P-C).", "pydefect, finite-size charge corrections, 8 runs: 2 to 3 s each on 4 vCPUs (AMD EPYC), summing to 18 s.", "Its runs, timed or not, include those on the perfect crystal, and the semilocal search for the defect's structures."]}}